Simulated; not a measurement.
{"formula": "Ba2Ag6AuZn", "space_group": "C2/m", "property": "relaxed structure and formation energy", "method": {"name": "r²SCAN", "program": "dft", "known_error": "On alloys and other crystals with few anions or none in our tests, it missed measured formation enthalpies by 0.05 eV per atom and volumes by 1.5% on average. Its competing phases and elements may have used any of our builds. Put on one zero, their energies agreed within 0.13 meV per atom in nine of ten, but about one magnetic run in fifty ended in another state."}, "notes": ["A learned potential took the relaxation's first steps, and DFT finished it. No distortion of lower symmetry was looked for, except any that an order of spins or orbitals brings, so the crystal may be unstable against one.", "The values with spin–orbit coupling rest on a further run, with no atom moved. All the others leave it out.", "The hull is built from a list of measured and predicted phases of these elements, in the same method. Most of those were relaxed by a learned potential and then loosely by DFT, which in a few left the potential's cell as it was.", "In our tests the cohesive energies of 22 transition metals missed by 0.4 eV per atom on average, and a compound carries its elements' errors in proportion.", "The states at the Fermi level are averaged over about 0.1 eV.", "A label such as Ag1 counts that element's sites, in the structure's order.", "The formation energy is relative to bcc Ba, fcc Ag, fcc Au and hcp Zn.", "Our list of phases has no other structure of this formula, so none was compared."], "structure": {"cell": {"a": 13.127, "b": 5.621, "c": 9.142, "beta": 131.41}, "sites": [["Ba", "4i", 0.2668, 0, 0.817], ["Ag", "4i", 0.2504, 0, 0.4049], ["Ag", "8j", 0.0202, 0.2477, 0.2833], ["Au", "2a", 0, 0, 0], ["Zn", "2d", 0, 0.5, 0.5]], "relaxed_in": "r²SCAN", "before_relaxation": {"source": "a calculated one from the Alexandria database", "space_group": "C2/m", "cell": {"a": 13.375, "b": 5.622, "c": 9.335, "beta": 131.78}, "sites": [["Ba", "4i", 0.2666, 0, 0.8132], ["Ag", "4i", 0.25, 0, 0.4091], ["Ag", "8j", 0.016, 0.2482, 0.2789], ["Au", "2a", 0, 0, 0], ["Zn", "2d", 0, 0.5, 0.5]]}}, "values": {"formation_energy_eV_per_atom": -0.199, "energy_above_hull_meV_per_atom": 92, "cohesive_energy_eV_per_atom": 2.82, "band_gap_eV": 0.0, "states_at_fermi_level_per_eV_per_atom": 0.46, "unenhanced_sommerfeld_coefficient_mJ_per_K2_per_mol_of_atoms": 1.08, "density_g_per_cm3": 7.77, "volume_Å3_per_atom": 25.29, "magnetic_order": "none", "formation_energy_with_spin_orbit_eV_per_atom": -0.2, "band_gap_with_spin_orbit_eV": 0.0, "states_at_fermi_level_with_spin_orbit_per_eV_per_atom": 0.46, "dimensions_of_bonding": 3, "is_polar": false, "nearest_neighbours_Å": {"Ag–Zn": 2.59, "Ag–Au": 2.79, "Ba–Ag": 3.39}, "neighbours": {"Ba": "11 Ag at 3.39 to 3.92 Å, 2 Au at 3.65 Å and 2 Zn at 3.89 Å", "Ag1": "1 Zn at 2.78 Å, 6 Ag (4 at 2.80 and 2 at 3.31 Å), 1 Au at 2.90 Å and 3 Ba (2 at 3.39 and 1 at 3.63 Å)", "Ag2": "1 Zn at 2.59 Å, 4 Ag (1 at 2.79, 2 at 2.80 and 1 at 2.84 Å), 1 Au at 2.79 Å and 4 Ba at 3.52 to 3.92 Å", "Au": "6 Ag (4 at 2.79 and 2 at 2.90 Å) and 4 Ba at 3.65 Å", "Zn": "6 Ag (4 at 2.59 and 2 at 2.78 Å) and 4 Ba at 3.89 Å"}, "lowest_mixture_of_other_formulas": [{"formula": "BaAgAu", "space_group": "P-6m2", "share_of_atoms": 0.3, "formation_energy_eV_per_atom": -0.58, "structure_is_from": "OQMD"}, {"formula": "BaAg3Zn2", "space_group": "Cmcm", "share_of_atoms": 0.3, "formation_energy_eV_per_atom": -0.225, "structure_is_from": "OQMD"}, {"formula": "BaAg5", "space_group": "P6/mmm", "share_of_atoms": 0.225, "formation_energy_eV_per_atom": -0.164, "structure_is_from": "the Materials Project"}, {"formula": "BaAg13", "space_group": "Fm-3c", "share_of_atoms": 0.175, "formation_energy_eV_per_atom": -0.075, "structure_is_by_analogy": true}], "energy_above_that_mixture_meV_per_atom": 92}, "notes_on_the_results": {"notes": ["No lower state came from starting with parallel spins."]}, "run_times": {"relaxation_and_ground_state": ["The learned potential PET-MAD, first guess at the structure, which DFT may not use (10 atoms): 8 s on 4 vCPUs (AMD EPYC).", "r²SCAN single point, 2 runs (10 atoms): 17 s (160 k-points, light settings) and 25 s (45 k-points, spin-polarised) on 4 vCPUs (Intel Xeon).", "r²SCAN single point, 3 runs (10 atoms): from 6 s (160 k-points, spin-polarised, light settings) to 19 s (360 k-points) on 16 vCPUs, summing to 35 s.", "r²SCAN relaxation, 2 runs (10 atoms): 20 s (160 k-points, 5 steps) and 41 s (360 k-points, 4 steps) on 16 vCPUs (Intel Xeon).", "r²SCAN single point with band energies (10 atoms, 180 k-points, bands at 258 k-points): 34 s on 16 vCPUs (Intel Xeon).", "r²SCAN single point with density of states (10 atoms, 75 k-points, 600-point k-mesh for the density of states): 26 s on 16 vCPUs (Intel Xeon).", "r²SCAN+SOC single point with density of states (10 atoms, 75 k-points, 600-point k-mesh for the density of states): 69 s on 16 vCPUs (Intel Xeon).", "Together these used 63 vCPU-minutes."]}}